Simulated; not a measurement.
{"formula": "Ta2Sb2S7", "space_group": "Imm2", "property": "phonon spectrum", "method": {"name": "harmonic phonons by finite displacements in r²SCAN+rVV10", "program": "The DFT code for the forces and phonopy 4.13 for the interpolation, with our own scripts for the force constants and sums", "known_error": "In our tests of r²SCAN on insulators without moments, the highest optical frequency at Γ, without any longitudinal shift, was typically 1.3% from the measured one (91 crystals) and the entropy at 298 K 1.2% (62), with nine in ten within about 6 and 4%, but one soft polar mode was 30% too low."}, "notes": ["The force constants are from frozen waves at 5 distinct wavevectors, on a superlattice that is at least 6 Å across.", "The LO–TO splitting is from Born charges and ε∞ found by perturbation theory with r²SCAN.", "On a superlattice under 10 Å across the displacements may be off by 5% or more, since it has few of the long waves on which they rest.", "The sums over the modes are given whether or not the crystal survives to each temperature, and leave out anharmonicity and thermal expansion.", "An instability between the calculated wavevectors could be missed, as could a weak one to a uniform strain.", "The Debye temperature is that of a Debye spectrum with the same mean frequency, and can lie far from the usual one, which rests on the sound waves.", "The dispersion's lines are in the reciprocal axes of the conventional cell, and run from Γ up to the wave that doubles the primitive cell. A point with * is interpolated, which is least sure for the lowest branches, and can make a real mode imaginary. At ζ = 0 the longitudinal modes have their shift for that direction. On a superlattice under 10 Å across, a low mode with * can be off by half or more, as one was in our test of HfVGe.", "Wavevectors q are in the reciprocal axes of the conventional cell.", "The values leave out spin–orbit coupling."], "caution": "The crystal's structure or ground state is in some doubt; see the notes after the results.", "values": {"has_imaginary_modes": false, "highest_frequency_cm-1": 404, "optical_frequencies_at_gamma_cm-1": [39, 66, 74, 80, 88, 91, 111, 120, 130, 175, 197, 218, 233, 233, 259, 266, 268, 272, 280, 296, 299, 312, 313, 318, 327, 336, 343, 370, 386, 402], "frequencies_at_zone_boundary_cm-1": {"q = (0, 0, 1)": [18, 37, 46, 46, 63, 71, 72, 86, 94, 110, 110, 139, 176, 204, 218, 230, 233, 250, 266, 275, 275, 277, 296, 301, 312, 315, 315, 316, 343, 346, 373, 389, 401], "q = (0, 1/2, 1/2)": [18, 32, 45, 56, 64, 75, 81, 90, 92, 103, 118, 140, 181, 193, 231, 233, 233, 250, 264, 267, 274, 281, 298, 300, 313, 313, 316, 330, 338, 346, 372, 387, 401], "q = (1/2, 1/2, 0)": [49, 69, 83, 93, 98, 112, 117, 121, 122, 130, 132, 135, 189, 205, 211, 228, 239, 242, 258, 269, 280, 291, 295, 309, 311, 316, 329, 330, 336, 356, 363, 382, 404], "q = (1/2, 0, 1/2)": [50, 69, 86, 90, 95, 108, 116, 120, 123, 129, 132, 135, 190, 205, 209, 228, 241, 241, 258, 265, 280, 292, 300, 301, 308, 316, 328, 333, 336, 350, 374, 378, 404]}, "dispersion_cm-1": {"(ζ, 0, 0)": {"ζ = 0": [0, 0, 0, 39, 66, 74, 80, 88, 91, 111, 120, 130, 175, 197, 218, 233, 234, 259, 266, 272, 273, 280, 296, 304, 311, 313, 319, 327, 336, 343, 370, 386, 402], "ζ = 1/2*": [54, 69, 86, 91, 95, 108, 117, 122, 123, 127, 134, 134, 190, 206, 209, 228, 239, 241, 258, 268, 280, 292, 300, 300, 308, 316, 328, 334, 336, 350, 374, 378, 404], "ζ = 1": [18, 37, 46, 46, 63, 71, 72, 86, 94, 110, 110, 139, 176, 204, 218, 230, 233, 250, 266, 275, 275, 277, 296, 301, 312, 315, 315, 316, 343, 346, 373, 389, 401]}, "(0, ζ, 0)": {"ζ = 0": [0, 0, 0, 60, 74, 80, 85, 88, 91, 111, 130, 130, 183, 203, 218, 233, 233, 259, 266, 268, 272, 283, 299, 301, 311, 313, 318, 333, 337, 343, 376, 386, 402], "ζ = 1/2*": [20, 32, 43, 60, 65, 74, 81, 86, 92, 108, 115, 139, 185, 191, 231, 233, 233, 251, 266, 267, 274, 281, 298, 300, 313, 313, 316, 328, 338, 346, 373, 386, 402], "ζ = 1": [18, 37, 46, 46, 63, 71, 72, 86, 94, 110, 110, 139, 176, 204, 218, 230, 233, 250, 266, 275, 275, 277, 296, 301, 312, 315, 315, 316, 343, 346, 373, 389, 401]}, "(0, 0, ζ)": {"ζ = 0": [0, 0, 0, 39, 66, 74, 80, 91, 93, 111, 120, 134, 175, 197, 218, 233, 233, 260, 268, 269, 272, 280, 296, 299, 312, 313, 318, 327, 336, 343, 370, 388, 402], "ζ = 1/2*": [16, 24, 28, 42, 70, 73, 73, 91, 93, 110, 116, 137, 175, 202, 218, 231, 233, 254, 267, 271, 274, 279, 296, 300, 312, 313, 317, 322, 343, 344, 371, 389, 401], "ζ = 1": [18, 37, 46, 46, 63, 71, 72, 86, 94, 110, 110, 139, 176, 204, 218, 230, 233, 250, 266, 275, 275, 277, 296, 301, 312, 315, 315, 316, 343, 346, 373, 389, 401]}}, "density_of_states": {"bin_width_cm-1": 25, "percent_of_modes": [1, 4, 7, 9, 11, 5, 0, 5, 4, 8, 8, 9, 11, 9, 4, 3, 3]}, "mean_frequency_cm-1": 218, "mean_frequency_by_element_cm-1": {"Ta": 135, "Sb": 111, "S": 273}, "debye_temperature_of_the_mean_frequency_K": 419, "widest_gap_cm-1": 35, "branch_groups": [{"branches": 12, "range_cm-1": [0, 140], "kinetic_energy_percent": {"Sb": 43, "Ta": 40, "S": 16}}, {"branches": 18, "range_cm-1": [175, 356], "kinetic_energy_percent": {"S": 90}}, {"branches": 2, "range_cm-1": [362, 389], "kinetic_energy_percent": {"S": 93}}, {"branches": 1, "range_cm-1": [401, 404], "kinetic_energy_percent": {"S": 93}}], "zero_point_energy_meV_per_atom": 40.6, "vibrational_free_energy_meV_per_atom": {"50 K": 40, "100 K": 37, "200 K": 20, "298 K": -5, "600 K": -126, "1000 K": -344}, "vibrational_entropy_J_per_K_mol_atoms": {"50 K": 3.5, "100 K": 9.7, "200 K": 21.0, "298 K": 29.5, "600 K": 45.9, "1000 K": 58.4}, "isochoric_heat_capacity_J_per_K_mol_atoms": {"50 K": 5.8, "100 K": 12.5, "200 K": 19.8, "298 K": 22.4, "600 K": 24.3, "1000 K": 24.7}, "isochoric_specific_heat_at_298_K_J_per_g_K": 0.296, "mean_on_site_force_constant_N_per_m": {"Ta": 266, "Sb": 132, "S": 154}, "rms_displacement_along_one_axis_at_298_K_Å": {"Ta": 0.087, "Sb": 0.119, "S": 0.099}, "rms_displacement_along_one_axis_at_0_K_Å": {"Ta": 0.031, "Sb": 0.042, "S": 0.049}, "rms_displacement_by_axis_at_298_K_Å": {"Ta": {"a": 0.078, "b": 0.082, "c": 0.099}, "Sb": {"a": 0.094, "b": 0.141, "c": 0.117}, "S": {"a": 0.085, "b": 0.092, "c": 0.118}}}, "structure": {"cell": {"a": 3.467, "b": 13.276, "c": 12.176}, "sites": [["Ta", "2a", 0, 0, 0], ["Ta", "2b", 0, 0.5, 0.2583], ["Sb", "4d", 0, 0.2009, 0.5314], ["S", "2a", 0, 0, 0.6011], ["S", "4d", 0, 0.1147, 0.8477], ["S", "4d", 0, 0.3072, 0.1767], ["S", "4d", 0, 0.3909, 0.5844]], "relaxed_in": "r²SCAN+rVV10", "starting_structure": "a calculated one from the Alexandria database"}, "ground_state": {"method": "r²SCAN+rVV10", "program": "dft", "energy_above_hull_meV_per_atom": 108, "magnetic_order": "none"}, "notes_on_the_results": {"notes": ["The optical frequencies at Γ are without the shift of the longitudinal modes, which takes none above the highest.", "The zone's boundary is listed only where a wave doubles the cell. The softest mode there has 57% of its kinetic energy on Sb, 28% on S and 15% on Ta.", "The remaining notes are on the crystal's structure and ground state.", "In r²SCAN+rVV10, a gap as narrow as this crystal's is often half the real one, or less."]}, "run_times": {"this_property": ["r²SCAN+rVV10 single point (11 atoms, 192 k-points): 64 s on 4 vCPUs (Intel Xeon).", "r²SCAN+rVV10 single point, 90 runs: from 17 s (11 atoms, 192 k-points) to 2.0 min (22 atoms, 96 k-points) on 16 vCPUs, summing to 66 min.", "r²SCAN DFPT permittivity and Born charges with their ground state (11 atoms, 135 k-points, further k-points of its own for the field's response): 71 s on 16 vCPUs (Intel Xeon).", "phonopy, phonon spectrum and thermal properties from given force constants (11 atoms): 3 s on 4 vCPUs (AMD EPYC).", "phonopy, phonon density of states from given force constants (11 atoms): 3 s on 4 vCPUs (AMD EPYC).", "phonopy, phonon dispersion from given force constants (11 atoms): 2 s on 4 vCPUs (AMD EPYC).", "Together these used 18 vCPU-hours."]}}